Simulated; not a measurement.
{"formula": "RhPS", "space_group": "Pca2_1", "property": "band gap under pressure", "method": {"name": "r²SCAN, from cells of slightly less and more volume with the shape and atoms relaxed, at 0 K", "program": "dft", "known_error": "In our tests of r²SCAN on nine mostly stiff crystals without moments, the gap's dE/d ln V was on average 1.0 eV from the measured one and its dE/dP 7 meV per GPa, though a soft crystal's error per GPa can be many times that."}, "notes": ["The remaining notes are on the crystal's structure and ground state.", "The gap in r²SCAN is typically 20 to 30% too narrow, by our tests."], "structure": {"cell": {"a": 5.661, "b": 5.698, "c": 5.641}, "sites": [["Rh", "4a", 0.0091, 0.2408, 0], ["P", "4a", 0.1094, 0.1342, 0.387], ["S", "4a", 0.1096, 0.6431, 0.1043]], "relaxed_in": "r²SCAN", "starting_structure": "a calculated one from the Open Quantum Materials Database"}, "values": {"gap_slope_with_pressure_meV_per_GPa": 22.2, "gap_slope_with_log_volume_eV": -3.78, "least_direct_gap_slope_with_log_volume_eV": -2.71, "hydrostatic_bulk_modulus_GPa": 170}, "ground_state": {"method": "r²SCAN", "program": "dft", "energy_above_hull_meV_per_atom": 0, "band_gap_eV": 1.63, "magnetic_order": "none"}, "notes_on_the_results": {"notes": ["With 2% less and more volume (steps of 0.02 in ln V), and the shape and atoms relaxed, the pressure changes by +3.59 and −3.23 GPa, which is a bulk modulus of 170 GPa. Each 1% of volume changes a by 0.32%, b by 0.36% and c by 0.32%.", "The r²SCAN gap changes by +76 meV when squeezed and by −75 meV when stretched, so dE/d ln V is −3.78 eV and dE/dP is 22.2 meV per GPa.", "The least direct gap changes by +54 meV when squeezed and by −55 meV when stretched, so its dE/d ln V is −2.71 eV and its dE/dP is 15.9 meV per GPa."]}, "run_times": {"this_property": ["r²SCAN relaxation in a fixed cell, 6 runs (12 atoms, 200 k-points): from 5 s (1 step) to 22 s (4 steps) on 16 vCPUs, summing to 79 s.", "r²SCAN single point with band energies, 3 runs (12 atoms, 54 k-points, bands at 46 k-points): 19 s each on 4 vCPUs (Intel Xeon), summing to 57 s.", "Together these used 25 vCPU-minutes."]}}